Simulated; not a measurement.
{"formula": "NaTl5I6", "space_group": "C2/m", "property": "relaxed structure and formation energy", "method": {"name": "r²SCAN+rVV10", "program": "our DFT code"}, "notes": ["A learned potential took the relaxation's first steps, and DFT finished it. No distortion of lower symmetry was looked for, except any that an order of spins or orbitals brings, so the crystal may be unstable against one.", "The values with spin–orbit coupling rest on a further run, with no atom moved. All the others leave it out. In our tests on six compounds, our DFT code and VASP differed by 0.01 eV per atom on average in the coupling's effect on the formation energy.", "The hull is built from a list of measured and predicted phases of these elements, in the same method. Most of those were relaxed by a learned potential and then loosely by DFT, which in a few left the potential's cell as it was.", "Without spin–orbit coupling, which lowers free atoms of Tl, Pb, Bi and Po, the cohesive energy is too high.", "A label such as Tl1 counts that element's sites, in the structure's order.", "The formation energy is relative to bcc Na, hcp Tl and solid I₂.", "Our list of phases has no other structure of this formula, so none was compared.", "Without spin–orbit coupling, the gap in r²SCAN+rVV10 of a halide of Tl or Pb is typically about 10% too narrow.", "With spin–orbit coupling a gap in r²SCAN+rVV10 is usually too narrow, so it needn't be nearer the real one than the gap without."], "structure": {"cell": {"a": 8.46, "b": 14.47, "c": 8.397, "beta": 109.28}, "sites": [["Na", "2a", 0, 0, 0], ["Tl", "2d", 0, 0.5, 0.5], ["Tl", "4g", 0, 0.3367, 0], ["Tl", "4h", 0, 0.1744, 0.5], ["I", "4i", 0.2308, 0, 0.7485], ["I", "8j", 0.234, 0.1576, 0.2347]], "relaxed_in": "r²SCAN+rVV10", "before_relaxation": {"source": "a calculated one from the Alexandria database", "space_group": "C2/m", "cell": {"a": 8.6, "b": 14.833, "c": 8.565, "beta": 109.54}, "sites": [["Na", "2a", 0, 0, 0], ["Tl", "2d", 0, 0.5, 0.5], ["Tl", "4g", 0, 0.3338, 0], ["Tl", "4h", 0, 0.169, 0.5], ["I", "4i", 0.2351, 0, 0.7543], ["I", "8j", 0.2369, 0.158, 0.2379]]}}, "values": {"formation_energy_eV_per_atom": -0.827, "energy_above_hull_meV_per_atom": 22, "cohesive_energy_eV_per_atom": 2.63, "band_gap_eV": 2.53, "gap_is_direct": false, "least_direct_gap_eV": 2.63, "density_g_per_cm3": 6.18, "volume_Å3_per_atom": 40.43, "magnetic_order": "none", "formation_energy_with_spin_orbit_eV_per_atom": -0.755, "band_gap_with_spin_orbit_eV": 2.18, "least_direct_gap_with_spin_orbit_eV": 2.28, "dimensions_of_bonding": 3, "is_polar": false, "nearest_neighbours_Å": {"Na–I": 3.23, "Tl–I": 3.44}, "neighbours": {"Na": "6 I (4 at 3.23 and 2 at 3.32 Å) [NaI₆ octahedron]", "Tl1": "6 I (4 at 3.45 and 2 at 3.56 Å) [TlI₆ octahedron, angles 83 to 97°]", "Tl2": "6 I (2 at 3.45, 2 at 3.46 and 2 at 3.47 Å) [TlI₆ octahedron, angles 83 to 94°]", "Tl3": "6 I (4 at 3.44 and 2 at 3.55 Å) [TlI₆ octahedron, angles 84 to 94°]", "I1": "1 Na at 3.32 Å and 5 Tl (2 at 3.44, 2 at 3.47 and 1 at 3.56 Å)", "I2": "1 Na at 3.23 Å and 5 Tl at 3.44 to 3.55 Å"}, "lowest_mixture_of_other_formulas": [{"formula": "TlI", "space_group": "Cmcm", "share_of_atoms": 0.833, "formation_energy_eV_per_atom": -0.724, "structure_is_from": "the Materials Project"}, {"formula": "NaI", "space_group": "Fm-3m", "share_of_atoms": 0.167, "formation_energy_eV_per_atom": -1.472, "structure_is_from": "the Materials Project"}], "energy_above_that_mixture_meV_per_atom": 22}, "notes_on_the_results": {"notes": ["Through its 6 I, Na shares edges with 12 Tl, and corners with 6 Tl. Through their 6 I, Tl1 and Tl3 each share edges with 2 Na and 10 Tl, and corners with 2 Na and 4 Tl (Tl–I–Tl 173 to 174°). Through its 6 I, Tl2 shares edges with 3 Na and 9 Tl, and corners with 6 Tl (Tl–I–Tl 173 to 174°).", "The relaxed crystal is itself among the listed phases, one from Alexandria.", "No moments survive from a start with parallel spins.", "The band gap is indirect, from the zone-boundary point k = (0, 1, 0) to the zone-boundary point k = (0.5, 0.5, −0.5). The least direct gap lies at the zone-boundary point k = (0.5, 0.5, −0.5). Here k is in the reciprocal axes of the conventional cell."], "on_the_method": {"known_error": "On compounds with a large volume per atom in our tests, it missed measured formation enthalpies by 0.06 eV per atom and volumes by 1.7% on average. Its competing phases and elements may have used any of our builds. Put on one zero, their energies agreed within 0.13 meV per atom in nine of ten, but about one magnetic run in fifty ended in another state."}}, "run_times": {"relaxation_and_ground_state": ["The learned potential PET-MAD, first guess at the structure, which DFT may not use (12 atoms): 10 s on 4 vCPUs (Intel Xeon).", "Our DFT code, r²SCAN+rVV10 single point, 2 runs (12 atoms): 18 s (16 k-points) and 32 s (3×3×3 k-mesh, spin-polarised) on 4 vCPUs (Intel Xeon).", "Our DFT code, r²SCAN+rVV10 relaxation, 2 runs (12 atoms): 8 s (3×3×3 k-mesh, 7 steps) and 20 s (84 k-points, 2 steps) on 16 vCPUs.", "Our DFT code, r²SCAN+rVV10 single point with band energies, 2 runs (12 atoms, 3×3×3 k-mesh): 8 s (bands at 65 k-points) and 9 s (bands at 76 k-points) on 16 vCPUs (AMD EPYC).", "Our DFT code, r²SCAN+rVV10 single point with band energies (12 atoms, 3×3×3 k-mesh, bands at 10 k-points): 24 s on 4 vCPUs (Intel Xeon).", "Our DFT code, r²SCAN+rVV10+SOC single point with band energies, 2 runs (12 atoms, 16 k-points): 17 s (bands at 9 k-points) and 20 s (with a search for the band edges over many further k-points) on 16 vCPUs.", "Together these used 27 vCPU-minutes."]}}